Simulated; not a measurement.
{"material": "amorphous Ti₀.₉Al₀.₁O₁.₉₅ on monolayer MoS₂", "family": "amorphous insulators on monolayer channels", "design": {"channel": "MoS2", "host": "Ti", "guest": "Al", "share": 0.1, "nitrogen": 0}, "what": "one cell of amorphous Ti₀.₉Al₀.₁O₁.₉₅", "formula": "Al4Ti32O70", "method": "Quenched from the melt with the learned potential PET-MAD, which also gave the vibrations, and relaxed with its cell in r²SCAN (our DFT code). The gap with vibrations is from one snapshot, so its difference from the gap at rest is noisy. A gap is at Γ. It passes over one filled level for every 20 anions, and up to as many empty ones that are spread over fewer than ten atoms. The number of empty levels that are passed over is 1 in r²SCAN, 1 in HSE06, and in dielectric-dependent PBE0 1 at rest and 2 in the snapshot. So those four gaps may not all end on the same level. With 1 empty level passed over in each, and the same filled ones, the gaps would be 3.51, 4.71, 5.44 and 5.02 eV. Our DFT code is version 0.2.0, and VASP is version 6.6.1, in our patched build r10. PET-MAD gives forces in two ways, as the gradient of its energy and by a quicker direct prediction, which needn't agree with it. This cell was quenched with the gradient, and the glasses in the method's own check against measurements with the direct forces. The optical permittivity is from r²SCAN in VASP.", "check_against_measurements": {"summary": "This method failed its check, against 20 barriers for holes by photoemission on MoS₂ and WS₂ of one or more layers. A change of insulator was 1.31 eV off (root mean square), where 0.5 was allowed and predicting no change gives 1.28. The values were 1.0 eV off, and the worst, one each of TiO₂ and ZnO, 2.5 eV. Three changes of channel on silica were 0.95 eV off, against 0.57. Six conduction edges by internal photoemission were from 0.4 eV too low to 1.4 eV too high. These figures are from before hydrogen was tethered to the anions in the melt. The channel's gap, which the barrier for electrons subtracts, is unchecked, as are the density, the permittivity and the bonds.", "properties": {}}, "caveats": ["By our own rule, a cell is partly crystallised if its cations' strongest Bragg peak is over half a perfect crystal's. Glassy ones have 0.15 to 0.4 of it, and some lie between.", "The hybrid's gaps of these glasses can miss those of real films by about 2 eV either way. Silica's is 9.9 eV against a measured 8.9 (Afanas'ev and Stesmans, 2000)."], "quench_ps": 13.8, "partly_crystallised": false, "density_g_cm3": 2.967, "optical_permittivity_zz": 4.07, "gap_ev": {"r2scan": 3.511, "hse06": 4.714, "dielectric_dependent_pbe0": 5.442, "dielectric_dependent_pbe0_with_vibrations": 5.212}, "cations": {"Al": {"anions_around": 4.5, "median_bond_angstrom": 1.791}, "Ti": {"anions_around": 5.0, "median_bond_angstrom": 1.889}}, "largest_force_left_ev_angstrom": 0.048, "structure_from_learned_potential": {"lattice_angstrom": [[11.599, 0.0, 0.0], [0.0, 11.599, 0.0], [0.0, 0.0, 11.599]], "sites_fractional": [["O", 0.8195, 0.4213, 0.2497], ["Ti", 0.5362, 0.1127, 0.5345], ["O", 0.399, 0.5761, 0.0918], ["O", 0.0235, 0.7469, 0.9069], ["Ti", 0.5376, 0.2578, 0.1547], ["Ti", 0.3148, 0.2521, 0.3621], ["Ti", 0.5184, 0.7362, 0.7746], ["Ti", 0.9573, 0.2287, 0.9836], ["Ti", 0.8993, 0.1009, 0.2839], ["Ti", 0.8106, 0.4904, 0.0987], ["O", 0.1035, 0.5244, 0.9487], ["O", 0.7424, 0.9008, 0.547], ["O", 0.0467, 0.7689, 0.6397], ["O", 0.5317, 0.4256, 0.8549], ["O", 0.6818, 0.0165, 0.7793], ["O", 0.8294, 0.8497, 0.9991], ["O", 0.942, 0.5312, 0.7409], ["Ti", 0.0051, 0.8362, 0.7738], ["O", 0.8425, 0.6302, 0.1666], ["O", 0.4333, 0.9094, 0.0653], ["O", 0.9577, 0.3198, 0.8362], ["O", 0.0957, 0.9533, 0.8115], ["O", 0.4431, 0.771, 0.2303], ["Ti", 0.9013, 0.3893, 0.3771], ["O", 0.5225, 0.4478, 0.4617], ["O", 0.5288, 0.153, 0.8714], ["O", 0.0355, 0.9865, 0.277], ["O", 0.9965, 0.51, 0.4643], ["O", 0.1816, 0.0015, 0.0655], ["O", 0.0606, 0.3887, 0.3081], ["O", 0.8112, 0.0127, 0.3695], ["O", 0.4212, 0.2135, 0.4676], ["Ti", 0.8342, 0.4869, 0.6216], ["Ti", 0.4565, 0.0328, 0.8029], ["Ti", 0.7764, 0.0262, 0.6516], ["O", 0.2478, 0.5289, 0.2896], ["O", 0.8464, 0.8409, 0.21], ["O", 0.0071, 0.7519, 0.3971], ["O", 0.4808, 0.6526, 0.9082], ["Ti", 0.1781, 0.0353, 0.2127], ["O", 0.3116, 0.0639, 0.8477], ["Ti", 0.4284, 0.7426, 0.0534], ["O", 0.3911, 0.339, 0.2678], ["O", 0.6687, 0.7733, 0.3887], ["O", 0.673, 0.7587, 0.8337], ["O", 0.9143, 0.3845, 0.0321], ["O", 0.5245, 0.2963, 0.6463], ["Ti", 0.1735, 0.0463, 0.9116], ["Al", 0.6819, 0.9323, 0.3913], ["O", 0.2767, 0.7432, 0.0019], ["Ti", 0.9068, 0.7189, 0.0546], ["Ti", 0.7367, 0.8868, 0.8679], ["Ti", 0.967, 0.4774, 0.8846], ["O", 0.1788, 0.6081, 0.519], ["O", 0.3022, 0.9712, 0.2719], ["Ti", 0.2838, 0.6163, 0.6492], ["Ti", 0.6793, 0.1496, 0.918], ["O", 0.4547, 0.3721, 0.0715], ["Ti", 0.4542, 0.9582, 0.206], ["O", 0.3947, 0.7155, 0.6654], ["O", 0.2046, 0.3763, 0.114], ["Ti", 0.428, 0.373, 0.5539], ["Ti", 0.163, 0.6671, 0.9255], ["O", 0.2065, 0.6452, 0.781], ["O", 0.6169, 0.3106, 0.2785], ["O", 0.4788, 0.8765, 0.8228], ["Ti", 0.6437, 0.4449, 0.3564], ["Ti", 0.7168, 0.7448, 0.5409], ["O", 0.8496, 0.1352, 0.9367], ["O", 0.6084, 0.7055, 0.6334], ["Al", 0.6174, 0.3585, 0.7506], ["O", 0.6652, 0.9883, 0.9894], ["O", 0.9007, 0.2324, 0.3694], ["Ti", 0.5225, 0.5, 0.9848], ["Ti", 0.0116, 0.6672, 0.5243], ["O", 0.8964, 0.1137, 0.6808], ["Al", 0.105, 0.2974, 0.1955], ["Ti", 0.9877, 0.8283, 0.2621], ["Ti", 0.743, 0.9422, 0.119], ["O", 0.2567, 0.3629, 0.4601], ["O", 0.8873, 0.3426, 0.6089], ["O", 0.0428, 0.7536, 0.1382], ["O", 0.3535, 0.4764, 0.6452], ["Ti", 0.1602, 0.4839, 0.4054], ["O", 0.6056, 0.5708, 0.2772], ["O", 0.6251, 0.9175, 0.2318], ["Ti", 0.5922, 0.7259, 0.2409], ["O", 0.8586, 0.8883, 0.7557], ["O", 0.4725, 0.1166, 0.19], ["O", 0.6014, 0.7308, 0.0886], ["O", 0.8494, 0.6549, 0.5608], ["Al", 0.87, 0.2539, 0.7295], ["O", 0.4579, 0.0456, 0.6481], ["O", 0.1956, 0.1887, 0.2706], ["O", 0.6658, 0.4854, 0.0445], ["O", 0.6504, 0.2276, 0.0504], ["O", 0.5517, 0.0058, 0.4238], ["O", 0.7691, 0.4557, 0.4576], ["O", 0.7255, 0.2593, 0.7959], ["Ti", 0.3273, 0.4522, 0.164], ["O", 0.0046, 0.1969, 0.1456], ["O", 0.6859, 0.1284, 0.5712], ["O", 0.0987, 0.1769, 0.9301], ["O", 0.8066, 0.0748, 0.1575], ["O", 0.8713, 0.5858, 0.9652], ["O", 0.7043, 0.4697, 0.6948]]}, "structure_after_r2scan": {"lattice_angstrom": [[11.348, 0.405, -0.105], [0.405, 11.581, -0.583], [-0.105, -0.583, 11.794]], "sites_fractional": [["O", 0.8192, 0.4468, 0.2712], ["Ti", 0.5334, 0.1258, 0.5335], ["O", 0.3776, 0.5654, 0.0674], ["O", 0.9984, 0.7388, 0.9264], ["Ti", 0.5487, 0.2582, 0.1705], ["Ti", 0.3642, 0.1871, 0.3059], ["Ti", 0.5154, 0.7415, 0.7527], ["Ti", 0.9669, 0.2215, 0.9879], ["Ti", 0.9086, 0.0929, 0.2904], ["Ti", 0.8268, 0.4823, 0.1195], ["O", 0.1246, 0.5129, 0.9187], ["O", 0.7495, 0.9037, 0.5414], ["O", 0.0229, 0.7784, 0.6324], ["O", 0.5302, 0.4451, 0.8716], ["O", 0.6757, 0.0253, 0.778], ["O", 0.7873, 0.825, 0.9956], ["O", 0.929, 0.5484, 0.752], ["Ti", 0.9988, 0.8122, 0.7843], ["O", 0.789, 0.6477, 0.1645], ["O", 0.4406, 0.8844, 0.0718], ["O", 0.9419, 0.3257, 0.8604], ["O", 0.0853, 0.9295, 0.8278], ["O", 0.4783, 0.7915, 0.2615], ["Ti", 0.9153, 0.3953, 0.3823], ["O", 0.5175, 0.4492, 0.464], ["O", 0.5157, 0.1708, 0.8697], ["O", 0.0533, 0.98, 0.2686], ["O", 0.0012, 0.5047, 0.4808], ["O", 0.2032, 0.9994, 0.053], ["O", 0.0609, 0.4011, 0.3023], ["O", 0.8254, 0.0113, 0.3728], ["O", 0.4212, 0.219, 0.4534], ["Ti", 0.8179, 0.4873, 0.6351], ["Ti", 0.4683, 0.0448, 0.7864], ["Ti", 0.7742, 0.0289, 0.6562], ["O", 0.259, 0.5271, 0.2909], ["O", 0.8666, 0.8531, 0.1889], ["O", 0.985, 0.748, 0.3887], ["O", 0.4405, 0.6908, 0.8787], ["Ti", 0.168, 0.0578, 0.193], ["O", 0.318, 0.0345, 0.8299], ["Ti", 0.41, 0.7263, 0.0258], ["O", 0.3949, 0.3234, 0.2561], ["O", 0.6927, 0.7751, 0.3693], ["O", 0.6707, 0.7267, 0.8142], ["O", 0.9593, 0.3634, 0.0888], ["O", 0.5081, 0.3047, 0.6443], ["Ti", 0.1832, 0.0291, 0.9032], ["Al", 0.6964, 0.9338, 0.3813], ["O", 0.2476, 0.7493, 0.0213], ["Ti", 0.8889, 0.7172, 0.0654], ["Ti", 0.7061, 0.8722, 0.8568], ["Ti", 0.9758, 0.4814, 0.8745], ["O", 0.1726, 0.6256, 0.516], ["O", 0.3158, 0.0159, 0.2682], ["Ti", 0.2666, 0.6441, 0.652], ["Ti", 0.6753, 0.1555, 0.9134], ["O", 0.4773, 0.3769, 0.0885], ["Ti", 0.4644, 0.9374, 0.2147], ["O", 0.3701, 0.7482, 0.6639], ["O", 0.2083, 0.3714, 0.1052], ["Ti", 0.4129, 0.3864, 0.5467], ["Ti", 0.15, 0.6669, 0.93], ["O", 0.1708, 0.6864, 0.7813], ["O", 0.6397, 0.3042, 0.2918], ["O", 0.526, 0.8909, 0.8102], ["Ti", 0.6449, 0.4436, 0.3722], ["Ti", 0.7121, 0.7515, 0.5254], ["O", 0.8486, 0.1417, 0.9378], ["O", 0.5907, 0.7233, 0.6022], ["Al", 0.6011, 0.3691, 0.7533], ["O", 0.6621, 0.0003, 0.9822], ["O", 0.9196, 0.2364, 0.3654], ["Ti", 0.536, 0.4954, 0.0152], ["Ti", 0.9977, 0.6719, 0.516], ["O", 0.8972, 0.1092, 0.6957], ["Al", 0.0967, 0.3094, 0.178], ["Ti", 0.0015, 0.822, 0.2615], ["Ti", 0.743, 0.9563, 0.1082], ["O", 0.2582, 0.3843, 0.4727], ["O", 0.8809, 0.3437, 0.6379], ["O", 0.038, 0.7141, 0.1471], ["O", 0.3561, 0.5097, 0.6496], ["Ti", 0.17, 0.4861, 0.4053], ["O", 0.5956, 0.5658, 0.2885], ["O", 0.6435, 0.9244, 0.2197], ["Ti", 0.6169, 0.6975, 0.2308], ["O", 0.846, 0.8733, 0.7741], ["O", 0.487, 0.1196, 0.2069], ["O", 0.5682, 0.6598, 0.0764], ["O", 0.8368, 0.6524, 0.5613], ["Al", 0.86, 0.2545, 0.7452], ["O", 0.4562, 0.0571, 0.636], ["O", 0.2061, 0.2079, 0.2559], ["O", 0.6952, 0.4455, 0.0553], ["O", 0.6509, 0.2175, 0.0575], ["O", 0.5605, 0.0123, 0.417], ["O", 0.7707, 0.4461, 0.4735], ["O", 0.7124, 0.2673, 0.8019], ["Ti", 0.3261, 0.4482, 0.1612], ["O", 0.0376, 0.1671, 0.1376], ["O", 0.6869, 0.1347, 0.581], ["O", 0.1047, 0.1671, 0.9176], ["O", 0.8192, 0.0818, 0.1623], ["O", 0.8912, 0.5611, 0.9947], ["O", 0.682, 0.4768, 0.6989]]}, "run_times": ["r²SCAN and HSE06 on the channel in our DFT code, 2 runs (3 to 12 atoms): 8 to 30 s each on 16 vCPUs (AMD EPYC, Intel Xeon).", "melt and quench of the film with PET-MAD, 16 runs (130 atoms): 1,498 to 1,637 s each on 4 vCPUs (AMD EPYC).", "relaxation of the sheet on the film with PET-MAD and D3, 16 runs (166 atoms): 417 to 901 s each on 4 vCPUs (AMD EPYC).", "r²SCAN+rVV10 relaxation of the stack in our DFT code, 16 runs (166 atoms): 62 to 197 s each on 16 vCPUs (AMD EPYC, Intel Xeon).", "melt, quench and vibrations of the glass with PET-MAD, on its energy's gradient, 6 runs (106 atoms): 1,972 to 2,192 s each on 4 vCPUs (Intel Xeon).", "r²SCAN relaxation of the glass in our DFT code, 6 runs (106 atoms): 150 to 600 s each on 16 vCPUs (AMD EPYC).", "levels of the glass in our DFT code, once with HSE06 and twice with dielectric-dependent PBE0, 6 runs (106 atoms): 259 to 404 s each on 16 vCPUs (AMD EPYC)."]}